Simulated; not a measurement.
{"formula": "La5AgSi2", "space_group": "I4/mcm", "property": "altermagnetism and spin splitting", "method": {"name": "r²SCAN", "program": "dft", "known_error": "Its classing of a given order agreed with a second analysis for all 137 antiferromagnets in our tests, so it is as sure as the calculated order and structure."}, "notes": ["In the calculated order, spins are parallel out to 3.61 Å, and opposed in all of the La2–La2 pairs at 3.77 Å and in none at 3.94 Å. An element's sites are numbered as they come in the structure. The real crystal's pattern can be another."], "caution": "The crystal's structure or ground state is in some doubt; see the notes after the results.", "structure": {"cell": {"a": 7.894, "c": 15.349}, "sites": [["La", "4c", 0, 0, 0], ["La", "16l", 0.1764, 0.6764, 0.1395], ["Ag", "4a", 0, 0, 0.25], ["Si", "8h", 0.3885, 0.8885, 0]], "relaxed_in": "r²SCAN", "starting_structure": "a calculated one from the Alexandria database"}, "values": {"is_altermagnet": false, "largest_spin_moment_within_a_sphere_μB": 0.24}, "ground_state": {"method": "r²SCAN", "program": "dft", "energy_above_hull_meV_per_atom": 24, "magnetic_order": "antiferromagnetic", "kind_of_order_is_decided_in_this_method": false}, "notes_on_the_results": {"notes": ["It isn't an altermagnet, since a translation takes one spin's atoms to the other's, which makes the two spins' bands the same at every k-point. None of the orders that were searched is one.", "The remaining notes are on the crystal's structure and ground state.", "The magnetic order is undecided, since the lowest states are too close to rank with confidence. DFT often gives a metal weak moments that the real one lacks, so this one's may not be real."]}}